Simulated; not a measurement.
{"material": "amorphous SiO₂/largely crystalline HfO₂ with an oxide layer of 50% Ag and 50% V", "family": "dipole layers between amorphous silica and largely crystalline hafnia", "design": {"dopant": "Ag", "codopant": "V", "share": 50}, "added_cations_1e14_per_cm2": {"Ag": 3.63, "V": 3.63}, "method": "Learned potentials made this structure. NEP89 quenched the two films, and PET-MAD relaxed them, and then, with every mass set to 25 u, melted the middle of the stack at 5000 K, held it at 3200 K for 4.5 ps, cooled it to 1400 K in 9 ps and then to 100 K, and relaxed it. r²SCAN at 500 eV (PAW, Γ point, dipole correction) then relaxed it for up to 12 steps, towards 0.12 eV/Å. Atoms tagged 0 stayed where the potentials put them, and those tagged 2 moved as one body. The undoped stacks' and crystalline oxides' values were calculated beforehand in the DFT code, with the same PAW files. A threshold shift is the vacuum step of a blank, which is the same stack with a layer of HfO₂, less this stack's.", "check_against_measurements": "This method missed its check: for six elements, differences between mean shifts were 0.32 V off, where 0.25 was allowed and predicting no change gives 0.44. That supports a large change's direction, and not its size. The other quantities are unchecked. No measured shift was compared for Ag. No measured shift was compared for V.", "limits": "There is no silicon channel, gate metal or fixed charge, and the layer was put at the interface by hand. The potentials have no explicit long-range electrostatics. PET-MAD's energies favour large dipoles more than r²SCAN's do, so it probably exaggerates differences between layers. The slab's free faces can set its gap. The melt's height is fixed by an assumed volume for each oxide, which the added thickness mostly repeats.", "note": "This is one small glass. Its step scatters from glass to glass by 0.6 to 1.2 V, depending on the layer, so only the mean of many is a prediction. A state's shares are as the DFT code divides it among the atoms, and another division would give other shares.", "zero_of_the_shifts": "The blank only adds HfO₂ to HfO₂, which should shift nothing, yet its vacuum step lies 0.26 ± 0.05 V from that of the stack with no layer, for an unknown cause. So the zero of these shifts is unsure by about that much, and those from the blank were mostly more negative than the measured ones.", "threshold_shift_of_all_cells_V": {"mean": -0.588, "standard_error": 0.077, "cells": 123, "mean_from_the_stack_with_no_layer": -0.32}, "left_out_of_the_mean_because": "the gap was under 0.2 eV", "r2SCAN": {"vacuum_step_hafnia_less_silica_eV": -2.23, "slab_gap_eV": 0.117, "highest_filled_state_shares": {"O": 0.48, "Si": 0.03, "Hf": 0.0, "V": 0.02, "Ag": 0.47}, "lowest_empty_state_shares": {"O": 0.27, "Si": 0.01, "Hf": 0.02, "V": 0.69, "Ag": 0.02}, "threshold_shift_V": 0.935, "largest_force_left_eV_per_angstrom": 0.194, "dopants": {"Ag": {"effective_coordination_number": 2.5, "oxygen_bond_angstrom": 2.232, "share_of_its_oxygens_on_Si": 0.64, "share_of_its_oxygens_on_Hf": 0.27}, "V": {"effective_coordination_number": 3.84, "oxygen_bond_angstrom": 1.719, "share_of_its_oxygens_on_Si": 0.27, "share_of_its_oxygens_on_Hf": 0.6}}, "Si_O_Si_bridges": 43, "oxygens_on_one_Si": 10, "O_O_bonds": 0}, "structure_from_the_learned_potentials": {"cell_angstrom": [10.5, 10.5, 29.0], "elements": "O O Si O O O O Si O O O Si O O O Si O Si Si O O O O O O O Si O Si Si O O O Si O O Si O Si O Si O O O O Si O O Si O Si O O O O Si O O Si O O Si Si O O Si Si O Si Si O O O O Hf O O O O O O O O O Hf Hf O Hf Hf O O Hf O Hf O O O Hf O Hf Hf O O O O O O Hf Hf O O O Hf Hf O O Hf O Hf O O Hf O O O Hf O O O O Hf Hf O Hf O O O Hf O O O O Hf Hf V V O O Ag O O O V Ag O O V Ag O O O O O Ag", "tags": "10001001100001100100101100100110101011111001100111110011100001001111001122121112221222121112211211212121222122111212121122221221111222112111212111111111111111111111", "positions_angstrom": [[6.413, 9.096, 9.81], [10.329, 9.98, 5.367], [3.38, 1.358, 6.07], [6.757, 5.049, 8.264], [0.616, 9.509, 9.998], [6.169, 8.656, 5.566], [4.841, 9.188, 7.749], [3.7, 9.4, 11.743], [6.204, 6.627, 13.09], [3.032, 5.545, 5.141], [8.821, 7.913, 5.443], [7.364, 7.682, 6.11], [7.902, 3.769, 6.295], [8.406, 7.513, 10.215], [3.087, 2.167, 10.247], [0.332, 0.782, 6.185], [10.494, 8.426, 7.475], [4.191, 2.108, 9.05], [10.331, 9.633, 8.564], [9.469, 2.91, 8.291], [9.058, 5.071, 9.667], [4.723, 3.605, 8.891], [4.484, 6.198, 9.378], [5.237, 0.886, 9.381], [10.488, 4.592, 6.586], [1.016, 7.548, 5.176], [10.036, 3.768, 9.565], [3.54, 8.05, 5.804], [9.413, 3.357, 6.73], [6.13, 8.212, 13.442], [2.056, 6.594, 14.673], [0.295, 0.471, 7.788], [10.199, 2.968, 10.899], [10.304, 8.426, 5.845], [4.887, 8.648, 12.495], [1.853, 0.997, 5.749], [0.829, 9.889, 11.56], [7.632, 8.847, 13.222], [2.817, 1.594, 11.706], [8.449, 5.728, 12.115], [3.376, 2.578, 14.452], [9.912, 2.078, 5.863], [6.963, 6.157, 5.806], [6.193, 4.875, 10.91], [0.954, 4.511, 9.055], [3.625, 4.202, 5.908], [1.872, 6.428, 7.307], [9.999, 9.741, 12.482], [7.752, 8.507, 9.144], [3.817, 9.268, 10.141], [5.502, 4.997, 9.365], [1.352, 0.91, 11.782], [3.558, 1.579, 7.677], [3.666, 2.724, 5.218], [6.719, 4.17, 13.452], [5.074, 9.767, 9.225], [3.893, 0.46, 12.133], [4.324, 0.111, 5.603], [2.386, 6.914, 5.823], [5.187, 4.408, 6.275], [7.48, 7.823, 7.709], [9.089, 9.326, 13.774], [4.714, 9.126, 6.147], [2.556, 3.998, 7.131], [8.799, 0.026, 14.941], [9.24, 6.236, 10.749], [6.877, 5.376, 12.276], [3.021, 2.722, 12.873], [6.7, 4.818, 6.652], [1.29, 4.928, 7.543], [1.083, 10.487, 15.395], [8.763, 9.749, 8.921], [6.416, 5.66, 23.794], [1.166, 8.414, 22.034], [4.786, 10.131, 15.969], [1.158, 5.686, 21.842], [2.898, 1.816, 19.959], [1.887, 2.726, 15.154], [9.351, 5.286, 15.661], [4.67, 8.416, 22.022], [4.668, 0.44, 21.837], [6.416, 0.41, 23.79], [8.639, 10.091, 17.79], [2.914, 5.661, 23.788], [9.919, 9.534, 22.331], [8.164, 1.696, 23.427], [3.146, 4.466, 20.184], [8.165, 6.945, 23.424], [1.256, 0.647, 19.807], [3.02, 9.761, 20.108], [1.167, 3.94, 17.942], [4.666, 1.698, 23.42], [4.665, 3.164, 22.031], [4.764, 0.593, 19.706], [8.079, 4.78, 17.975], [9.916, 8.098, 23.859], [6.663, 0.598, 16.326], [8.095, 0.589, 19.754], [6.414, 8.101, 23.846], [4.735, 5.871, 19.719], [4.666, 6.95, 23.415], [3.125, 8.966, 16.156], [6.414, 2.851, 23.855], [8.047, 2.066, 18.038], [1.162, 3.161, 22.031], [9.913, 5.656, 23.794], [8.172, 8.41, 22.033], [9.93, 8.498, 18.403], [9.911, 4.28, 22.324], [9.912, 2.849, 23.851], [9.629, 7.111, 19.654], [9.545, 4.353, 20.092], [8.079, 5.936, 19.834], [2.912, 4.282, 22.324], [9.752, 9.787, 20.161], [2.919, 8.1, 23.845], [2.869, 8.74, 18.237], [9.919, 0.408, 23.803], [9.809, 3.385, 18.43], [0.962, 7.674, 17.227], [2.913, 2.85, 23.851], [2.919, 9.533, 22.32], [8.171, 0.435, 21.846], [4.667, 5.685, 21.838], [8.562, 7.409, 17.145], [1.164, 1.697, 23.423], [2.92, 0.409, 23.788], [4.707, 4.566, 18.11], [6.418, 6.932, 19.498], [6.498, 9.89, 20.127], [6.309, 3.222, 18.455], [6.416, 4.282, 22.325], [8.162, 3.157, 22.031], [1.163, 6.947, 23.423], [4.595, 9.888, 17.993], [9.933, 1.942, 16.482], [8.163, 5.685, 21.842], [3.03, 3.336, 18.607], [6.442, 4.431, 20.131], [3.401, 7.069, 18.941], [1.161, 0.438, 21.842], [6.434, 1.851, 19.953], [6.422, 9.533, 22.32], [1.329, 8.228, 15.386], [8.308, 0.708, 16.499], [1.086, 1.468, 16.14], [5.7, 8.739, 14.92], [6.572, 3.25, 16.108], [2.472, 6.383, 10.098], [10.113, 1.773, 19.543], [9.967, 8.266, 14.601], [4.257, 3.902, 14.867], [5.978, 4.31, 15.019], [1.201, 6.421, 12.823], [6.538, 5.828, 15.709], [1.937, 1.443, 17.602], [8.153, 5.903, 16.529], [0.453, 3.776, 12.695], [0.284, 6.593, 11.02], [4.051, 1.215, 14.992], [1.084, 9.712, 18.443], [2.134, 8.984, 12.134], [4.68, 2.053, 18.163], [1.521, 5.153, 16.167]]}, "structure_after_r2SCAN": {"cell_angstrom": [10.5, 10.5, 29.0], "elements": "O O Si O O O O Si O O O Si O O O Si O Si Si O O O O O O O Si O Si Si O O O Si O O Si O Si O Si O O O O Si O O Si O Si O O O O Si O O Si O O Si Si O O Si Si O Si Si O O O O Hf O O O O O O O O O Hf Hf O Hf Hf O O Hf O Hf O O O Hf O Hf Hf O O O O O O Hf Hf O O O Hf Hf O O Hf O Hf O O Hf O O O Hf O O O O Hf Hf O Hf O O O Hf O O O O Hf Hf V V O O Ag O O O V Ag O O V Ag O O O O O Ag", "tags": "10001001100001100100101100100110101011111001100111110011100001001111001122121112221222121112211211212121222122111212121122221221111222112111212111111111111111111111", "positions_angstrom": [[6.402, 9.13, 9.81], [10.329, 9.98, 5.367], [3.38, 1.358, 6.07], [6.757, 5.049, 8.264], [0.702, 9.428, 9.925], [6.169, 8.656, 5.566], [4.841, 9.188, 7.749], [3.682, 9.311, 11.685], [6.086, 6.416, 13.015], [3.032, 5.545, 5.141], [8.821, 7.913, 5.443], [7.364, 7.682, 6.11], [7.902, 3.769, 6.295], [8.271, 7.458, 10.229], [3.022, 2.142, 10.189], [0.332, 0.782, 6.185], [10.494, 8.426, 7.475], [4.176, 2.112, 9.043], [10.331, 9.633, 8.564], [9.469, 2.91, 8.291], [9.04, 5.049, 9.651], [4.723, 3.605, 8.891], [4.508, 6.208, 9.381], [5.204, 0.887, 9.408], [10.488, 4.592, 6.586], [1.016, 7.548, 5.176], [10.045, 3.771, 9.568], [3.54, 8.05, 5.804], [9.413, 3.357, 6.73], [6.116, 8.008, 13.317], [2.212, 6.174, 14.406], [0.295, 0.471, 7.788], [10.243, 3.018, 10.936], [10.304, 8.426, 5.845], [4.867, 8.558, 12.441], [1.853, 0.997, 5.749], [0.844, 9.764, 11.494], [7.634, 8.552, 13.03], [2.76, 1.516, 11.622], [8.401, 5.656, 12.091], [3.393, 2.332, 14.323], [9.912, 2.078, 5.863], [6.963, 6.157, 5.806], [6.182, 4.756, 10.835], [0.956, 4.522, 9.059], [3.625, 4.202, 5.908], [1.872, 6.428, 7.307], [9.967, 9.582, 12.318], [7.724, 8.504, 9.147], [3.795, 9.2, 10.088], [5.498, 4.987, 9.328], [1.314, 0.8, 11.726], [3.558, 1.579, 7.677], [3.666, 2.724, 5.218], [6.72, 3.95, 13.291], [5.058, 9.771, 9.217], [3.843, 0.377, 12.04], [4.324, 0.111, 5.603], [2.386, 6.914, 5.823], [5.187, 4.408, 6.275], [7.48, 7.823, 7.709], [9.108, 8.994, 13.548], [4.714, 9.126, 6.147], [2.556, 3.998, 7.131], [8.824, -0.363, 14.751], [9.182, 6.229, 10.719], [6.842, 5.237, 12.194], [3.014, 2.621, 12.786], [6.7, 4.818, 6.652], [1.29, 4.928, 7.543], [1.138, 10.146, 15.065], [8.78, 9.722, 8.985], [6.477, 5.064, 23.477], [1.226, 7.818, 21.717], [4.781, 9.856, 15.796], [1.218, 5.09, 21.526], [2.986, 1.244, 19.68], [1.932, 2.411, 15.081], [9.299, 4.741, 15.05], [4.73, 7.82, 21.705], [4.729, -0.155, 21.52], [6.477, -0.186, 23.473], [8.684, 9.575, 17.494], [2.974, 5.065, 23.471], [9.979, 8.938, 22.014], [8.225, 1.101, 23.11], [3.214, 3.889, 19.876], [8.225, 6.35, 23.107], [1.323, 0.09, 19.498], [3.067, 9.165, 19.798], [1.236, 3.427, 17.67], [4.726, 1.103, 23.104], [4.725, 2.568, 21.715], [4.808, 0.005, 19.41], [8.314, 4.3, 17.616], [9.976, 7.503, 23.542], [6.7, 0.235, 16.15], [8.153, 0.012, 19.466], [6.474, 7.505, 23.529], [4.795, 5.298, 19.39], [4.726, 6.355, 23.099], [3.144, 8.643, 15.844], [6.474, 2.255, 23.538], [8.139, 1.581, 17.807], [1.222, 2.566, 21.714], [9.974, 5.061, 23.477], [8.232, 7.815, 21.717], [10.0, 7.97, 18.038], [9.972, 3.685, 22.007], [9.973, 2.253, 23.535], [9.683, 6.554, 19.256], [9.616, 3.803, 19.836], [8.154, 5.374, 19.52], [2.973, 3.686, 22.007], [9.796, 9.204, 19.844], [2.98, 7.504, 23.528], [2.925, 8.175, 17.891], [9.98, -0.188, 23.486], [9.899, 2.852, 18.182], [1.048, 7.214, 16.82], [2.974, 2.254, 23.534], [2.979, 8.937, 22.003], [8.232, -0.161, 21.529], [4.728, 5.09, 21.522], [8.756, 6.895, 16.674], [1.225, 1.101, 23.106], [2.981, -0.187, 23.471], [4.75, 3.982, 17.798], [6.485, 6.346, 19.169], [6.568, 9.307, 19.833], [6.333, 2.629, 18.118], [6.476, 3.686, 22.009], [8.223, 2.561, 21.714], [1.223, 6.352, 23.106], [4.658, 9.307, 17.741], [9.968, 1.513, 16.228], [8.224, 5.089, 21.525], [3.082, 2.761, 18.303], [6.52, 3.846, 19.78], [3.485, 6.485, 18.552], [1.222, -0.157, 21.525], [6.461, 1.262, 19.62], [6.483, 8.938, 22.004], [1.438, 7.83, 14.98], [8.348, 0.291, 16.288], [1.126, 1.062, 15.898], [5.764, 8.489, 14.818], [6.678, 2.856, 15.845], [2.474, 6.426, 10.005], [10.186, 1.218, 19.282], [10.034, 7.908, 14.281], [4.284, 3.631, 14.804], [6.001, 3.985, 14.866], [1.299, 5.987, 12.559], [6.563, 5.464, 15.613], [1.955, 0.909, 17.384], [8.283, 5.384, 16.155], [-0.484, 3.803, 12.884], [0.196, 6.675, 10.98], [4.088, 0.961, 14.801], [1.148, 9.153, 18.155], [2.132, 8.87, 12.126], [4.718, 1.448, 17.808], [1.555, 4.793, 15.951]]}, "run_times": ["melt and quench of 2 cells with the learned potential PET-MAD, 64 runs (164 atoms): 2,254 to 5,257 s each on 4 vCPUs (AMD EPYC, Intel Xeon).", "r²SCAN relaxation, 126 runs (164 atoms): 85 to 1,202 s each on 16 vCPUs (AMD EPYC, Intel Xeon).", "HSE06 single point, 4 runs (164 atoms): 884 to 1,703 s each on 16 vCPUs (Intel Xeon)."]}